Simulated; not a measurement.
{"formula": "SrAl2Ge2", "space_group": "P-3m1", "property": "shifts of the vibrations at Γ with pressure", "method": {"name": "harmonic modes at Γ, from force constants by perturbation theory in r²SCAN, in cells with 2% less and more volume, with the shape and atoms relaxed", "program": "The DFT code, with our own scripts for the modes and their slopes", "known_error": "In our only test on a metal, Sb, the slope was nearly twice the measured one, while in 14 insulators without moments, half of 62 measured slopes, all under 10 cm⁻¹ per GPa, were met within 0.4."}, "notes": ["A Grüneisen parameter is −d ln ν/d ln V, and a slope is that times the frequency over the bulk modulus, both at zero pressure and 0 K.", "In our tests, two codes' Grüneisen parameters differed by up to 0.15 for lines above 170 cm⁻¹, and mostly by up to 0.4 for those from 90 to 150, and none under 90 was compared. For a line near 90 cm⁻¹ that pressure softens fast, they were −5.9 and −4.4.", "In our tests on 20 non-magnetic metals in r²SCAN, 1.5 times the k-points along each axis changed the highest line's Grüneisen parameter by 3% or less in 18, and by 10 and 14% in the other two.", "The k-points can move a metal's low modes far: in our tests a denser mesh raised one by half in one metal, and made a large imaginary one real in another."], "caution": "Some of these results are doubtful; see the notes after them.", "values": {"highest_mode_slope_cm-1_per_GPa": 5.9, "highest_mode_gruneisen_parameter": 1.15, "least_gruneisen_parameter_of_modes_from_50_cm-1": 0.9, "modes": [{"frequency_cm-1": 83, "symmetry": "Eg", "allowed_in": "Raman", "gruneisen_parameter": 1.8, "slope_cm-1_per_GPa": 2.5, "kinetic_energy_and_motion": "Ge 78%, Al 22%"}, {"frequency_cm-1": 116, "symmetry": "Eu", "allowed_in": "infrared", "gruneisen_parameter": 2.2, "slope_cm-1_per_GPa": 4.3, "kinetic_energy_and_motion": "Sr 69%, Ge 21%"}, {"frequency_cm-1": 143, "symmetry": "A2u", "allowed_in": "infrared", "gruneisen_parameter": 2.2, "slope_cm-1_per_GPa": 5.2, "kinetic_energy_and_motion": "Sr 67%, Ge 32%"}, {"frequency_cm-1": 177, "symmetry": "A1g", "allowed_in": "Raman", "gruneisen_parameter": 1.04, "slope_cm-1_per_GPa": 3.0, "kinetic_energy_and_motion": "Ge 92%"}, {"frequency_cm-1": 255, "symmetry": "A1g", "allowed_in": "Raman", "gruneisen_parameter": 1.31, "slope_cm-1_per_GPa": 5.5, "kinetic_energy_and_motion": "Al 92%; stretches Al–Ge"}, {"frequency_cm-1": 295, "symmetry": "Eu", "allowed_in": "infrared", "gruneisen_parameter": 1.12, "slope_cm-1_per_GPa": 5.5, "kinetic_energy_and_motion": "Al 72%, Ge 28%; stretches Al–Ge"}, {"frequency_cm-1": 303, "symmetry": "A2u", "allowed_in": "infrared", "gruneisen_parameter": 0.9, "slope_cm-1_per_GPa": 4.5, "kinetic_energy_and_motion": "Al 80%, Ge 17%; stretches Al–Ge"}, {"frequency_cm-1": 310, "symmetry": "Eg", "allowed_in": "Raman", "gruneisen_parameter": 1.15, "slope_cm-1_per_GPa": 5.9, "kinetic_energy_and_motion": "Al 78%, Ge 22%; stretches Al–Ge"}], "bulk_modulus_GPa": 61, "percent_change_of_axes_for_1_percent_of_volume": {"a": 0.31, "c": 0.39}}, "structure": {"cell": {"a": 4.226, "c": 7.472}, "sites": [["Sr", "1a", 0, 0, 0], ["Al", "2d", "1/3", "2/3", 0.3762], ["Ge", "2d", "1/3", "2/3", 0.7265]], "relaxed_in": "r²SCAN", "starting_structure": "a calculated one from the Materials Project"}, "ground_state": {"method": "r²SCAN", "program": "dft", "energy_above_hull_meV_per_atom": 0, "magnetic_order": "none"}, "notes_on_the_results": {"notes": ["If it's really a metal, free electrons largely hide the infrared lines.", "A separate calculation of its harmonic spectrum, by frozen waves, found no imaginary mode at its own wavevectors.", "The remaining notes are on the crystal's structure and ground state.", "Learned potentials relaxed some other structures of this formula and put them higher, and DFT didn't calculate them, so one may still be lower.", "The ground state's bands, in r²SCAN, touch or overlap only slightly, and that functional can close a real gap."]}, "run_times": {"this_property": ["r²SCAN relaxation in a fixed cell, 5 runs (5 atoms, 972 k-points): from 6 s (2 steps) to 9 s (1 step) on 16 vCPUs (AMD EPYC), summing to 40 s.", "r²SCAN DFPT Γ-point phonons with their ground state, 3 runs (5 atoms, 972 k-points): 79 s to 2.0 min each on 16 vCPUs (AMD EPYC), summing to 5.0 min.", "Together these used 90 vCPU-minutes."]}}